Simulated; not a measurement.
{"formula": "Ti3VMn2", "space_group": "P4/mmm", "property": "plasma frequency and Fermi velocity", "method": {"name": "r²SCAN", "program": "The DFT code and BoltzTraP2 26.3.1", "known_error": "In our tests on 28 metals, its plasma frequencies missed the measured ones by 13% in the median and were mostly too high, most of all in the magnets Fe and FeSn, at 1.7 and 2.6 times the measured."}, "notes": ["BoltzTraP2 interpolated the bands from 504 irreducible k-points. The sums over the Fermi surface are at 300 K, without spin–orbit coupling, averaged over magnetic domains. The plasma frequency is Drude's, unscreened. All electrons are taken to have one mean free path λ, which isn't calculated. Correlations that make electrons heavier are left out.", "These are the figures of the magnetic order that is given, and can change much with that order.", "The remaining notes are on the crystal's structure and ground state.", "r²SCAN can give a metal moments that are too large, or that the real one lacks, and can choose the wrong order."], "caution": "The crystal's structure or ground state is in some doubt; see the notes after the results.", "structure": {"cell": {"a": 3.127, "c": 9.258}, "sites": [["Ti", "1a", 0, 0, 0], ["Ti", "2g", 0, 0, 0.3262], ["V", "1d", 0.5, 0.5, 0.5], ["Mn", "2h", 0.5, 0.5, 0.1591]], "relaxed_in": "r²SCAN", "starting_structure": "a calculated one from the Alexandria database"}, "values": {"plasma_frequency_eV": 3.6, "rms_fermi_velocity_1e5_m_per_s": 2.67, "resistivity_times_mean_free_path_1e-16_ohm_m2": 11.1, "lowest_plasma_frequency_eV": 2.26, "highest_plasma_frequency_eV": 4.11, "resistivity_times_mean_free_path_along_best_axis_1e-16_ohm_m2": 8.58, "resistivity_times_mean_free_path_along_worst_axis_1e-16_ohm_m2": 27.8, "spin_polarisation_of_current_percent": -15}, "ground_state": {"method": "r²SCAN", "program": "dft", "energy_above_hull_meV_per_atom": 62, "magnetic_order": "ferrimagnetic"}, "notes_on_the_results": {"notes": ["The plasma frequency is 4.11 eV in the ab plane and 2.26 along c, with a root mean square of 3.60.", "The resistivity times λ is 8.58 × 10⁻¹⁶ Ω m² in the ab plane and 27.8 along c, with a harmonic mean of 11.1.", "The mean plasma frequency is 2.36 eV for the majority spin and 2.73 eV for the minority spin, which add in squares. In these sums the two spins have 0.25 and 0.80 states per eV and atom, with root-mean-square velocities of 3.58 and 2.31 × 10⁵ m/s. With one relaxation time, the current's spin polarisation is 15%, in favour of the minority spin.", "The remaining notes are on the crystal's structure and ground state.", "In its magnetic order, a distortion strains the crystal by up to 1.5% and shifts atoms by up to 0.04 Å, which is averaged out in the structure that is given."]}, "run_times": {"this_property": ["r²SCAN single point with band energies, 4 runs (12 atoms, 480 k-points, spin-polarised): from 2.1 min (bands at 84 k-points) to 6.6 min (bands at 320 k-points) on 4 vCPUs (Intel Xeon), summing to 17 min.", "r²SCAN single point with band energies (12 atoms, 480 k-points, bands at 504 k-points, spin-polarised): 94 s on 16 vCPUs (Intel Xeon).", "BoltzTraP2, band interpolation and Boltzmann transport, 3 runs (12 atoms): from 9 s (26 bands, 84 irreducible k-points) to 14 s (27 bands, 504 irreducible k-points) on 4 vCPUs, summing to 33 s.", "Together these used 94 vCPU-minutes."]}}